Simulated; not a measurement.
{"formula": "CsAcMnTe3", "space_group": "P2_1/m", "property": "magnetic ground state among collinear orders", "method": {"name": "r²SCAN+rVV10", "program": "dft", "known_error": "On insulators without a U in our tests, it told rightly whether a magnet has a net moment or is an antiferromagnet in 124 of 135, missed measured ordered moments by 0.4 μB on average, and gave an order to 9 of 22 that really have none."}, "notes": ["The moments are spins alone, and a site's is that within a sphere whose radius is about 0.4 of its atom's shortest bond.", "The values with spin–orbit coupling rest on a further run, with no atom moved and the spins started along c. All the others leave it out.", "Without a U, the gap in r²SCAN+rVV10 of a compound with moments on an open d shell can be several times too narrow.", "With spin–orbit coupling a gap in r²SCAN+rVV10 is usually too narrow, so it needn't be nearer the real one than the gap without."], "caution": "Some of these results are doubtful; see the notes after them.", "values": {"magnetic_order": "antiferromagnetic", "kind_of_order_is_decided_in_this_method": true, "net_moment_μB_per_formula_unit": 0.0, "site_moments_μB": {"Mn": [4.3, -4.3]}, "with_spin_orbit": {"sizes_of_spin_moments_μB": {"Mn": 4.3}}, "without_it_on_the_same_k_points": {"sizes_of_spin_moments_μB": {"Mn": 4.3}}, "list_of_orders": [{"order": "the ground state's order (spins opposed in all of the Mn–Mn pairs at 3.41 Å, all at 9.42 Å and all at 9.94 Å)", "energy_meV_per_magnetic_atom": -108}, {"order": "spins opposed in all of the Mn–Mn pairs at 3.41 Å, all at 9.42 Å and none at 9.94 Å", "energy_meV_per_magnetic_atom": -108}, {"order": "spins opposed in all of the Mn–Mn pairs at 3.41 Å, none at 9.42 Å and all at 9.94 Å", "energy_meV_per_magnetic_atom": -108}, {"order": "spins opposed in all of the Mn–Mn pairs at 3.41 Å, none at 9.42 Å and none at 9.94 Å", "energy_meV_per_magnetic_atom": -108}, {"order": "parallel spins", "energy_meV_per_magnetic_atom": 0}]}, "structure": {"cell": {"a": 10.539, "b": 4.7, "c": 10.764, "beta": 106.52}, "sites": [["Cs", "2e", 0.2014, 0.25, 0.2375], ["Mn", "2e", 0.0771, 0.25, 0.5998], ["Ac", "2e", 0.6716, 0.25, 0.1431], ["Te", "2e", 0.1053, 0.25, 0.8569], ["Te", "2e", 0.5375, 0.25, 0.827], ["Te", "2e", 0.8148, 0.25, 0.4712]], "relaxed_in": "r²SCAN+rVV10", "starting_structure": "a calculated one from the Alexandria database"}, "ground_state": {"method": "r²SCAN+rVV10", "program": "dft", "energy_above_hull_meV_per_atom": 43}, "notes_on_the_results": {"notes": ["By their coarse meshes of k-points, the list's energies can be several meV off.", "Spins are opposed in all of the Mn–Mn pairs at 3.29 Å and in none at 4.70 Å. The spins form alternating (010) layers, 2.3 Å apart.", "This is the lowest state found from nine collinear starts. The list's distances and energies, per Mn, are from rougher runs with fewer k-points, on the structure relaxed from parallel spins. With the two compared states relaxed and with the full k-points, this state lies 122 meV per Mn below parallel spins. The list leaves out further states, from −78 up."]}}